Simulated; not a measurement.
{"formula": "Ba2PtSnO6", "space_group": "R-3m", "property": "Mössbauer parameters", "of": {"nucleus": "119Sn"}, "method": {"name": "r²SCAN", "program": "dft", "known_error": "In our tests its isomer shifts missed 27 measured ones by 0.12 mm/s on average, and its splittings were typically a quarter off, and too large for tin(II)."}, "notes": ["The parameters are for atoms at rest. Velocities are for the γ ray of 23.87 keV. The splitting has the sign of eQVzz, for the excited level's tabulated quadrupole moment Q of −132 mb (Stone, IAEA, INDC(NDS)-0833, 2021).", "The isomer shift is against CaSnO₃ or SnO₂, from the density at the nucleus by a straight line that is fitted to the measured shifts of 27 sites. How well it ranks similar crystals hasn't been tested.", "Spin–orbit coupling is left out, which can move the gradients at and beside Pt and Sn. In our tests it moved some heavy elements' by next to nothing, and Bi's in Bi₂Se₃ by over half.", "The remaining notes are on the crystal's structure and ground state.", "In our tests on compounds of Rh, Ir, Pd, Pt or Au with oxygen or a halogen, the gap in r²SCAN was typically 30 to 50% narrower than HSE06's, which may itself be too wide."], "structure": {"cell": {"a": 5.838, "c": 29.654}, "sites": [["Ba", "6c", 0, 0, 0.1282], ["Ba", "6c", 0, 0, 0.2862], ["Pt", "3a", 0, 0, 0], ["Pt", "3b", 0, 0, 0.5], ["Sn", "6c", 0, 0, 0.4071], ["O", "18h", 0.1526, 0.8474, 0.4555], ["O", "18h", 0.1606, 0.8394, 0.0402]], "relaxed_in": "r²SCAN", "starting_structure": "a calculated one from the Alexandria database"}, "values": {"sites": {"Sn": {"isomer_shift_mm_per_s": 0.21, "quadrupole_splitting_mm_per_s": 0.02, "Vzz_1e21_V_per_m2": -0.24, "asymmetry": 0, "Vzz_axis": "along c"}}}, "ground_state": {"method": "r²SCAN", "program": "dft", "energy_above_hull_meV_per_atom": 64, "magnetic_order": "none"}, "notes_on_the_results": {"notes": ["By Löwdin's projections, Sn's valence shell holds 0.78 s and 1.55 p electrons, of which the p orbital along the axis of Vzz holds 0.52 electrons, and the two across it 0.51 each on average. These counts move charge from anions to cations, so they compare only between sites with like neighbours, and to about 0.03 electron. In our tests an imbalance of under 0.2 electron followed the gradient poorly. In a few test crystals an s electron was worth about +3.6 mm/s of shift, and a p electron −0.4."]}, "run_times": {"this_property": ["r²SCAN single point with electric field gradients (20 atoms, 196 k-points): 21 s on 4 vCPUs (AMD EPYC).", "r²SCAN single point (20 atoms, 196 k-points): 31 s on 4 vCPUs (AMD EPYC).", "Together these used 3.5 vCPU-minutes."]}}